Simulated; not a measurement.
{"step": "WOF2* → WF2* + O*", "face": "tetragonal WSi₂(112)", "about": "Part of a network of reactions for the thermal atomic layer deposition of WSi2 on itself. The slab was cut from the crystal at rev-vdW-DF2's lattice (a = 3.226, c = 7.858 Å), and is 8.4 Å thick, with its lowest 57% of atoms held and Si outermost. In rev-vdW-DF2 it had the lowest surface energy of 19 endings of 9 low-index faces that aren't polar, each in its smallest cell, at chemical potentials midway between those of the film's equilibria with its two neighbouring solids. In rev-vdW-DF2's tests of this slab with Cl, CO and an adatom, a finer k-mesh than the energies' moved an energy of adsorption by up to 0.005 eV (0.3%), a wider cell (where the site was the same) by 0.04 eV (2.4%), and more held layers by 0.09 eV (5.5%), where the percentages are of those energies' mean size. Its outer atoms shift off their symmetric places, in patterns that lie within 0.02 eV a cell of one another. The film is taken to be this form of the crystal, though it may grow in another, or be amorphous.", "method": "Plane-wave PAW DFT in our DFT code. rev-vdW-DF2 made the structures and vibrations, from starts that learned potentials proposed, and r²SCAN+rVV10, optB88-vdW and RPBE are single points on those structures. optB88-vdW is close kin to rev-vdW-DF2, so their agreement shows little, and RPBE has no dispersion, so it binds large fragments too weakly. A star marks what is adsorbed. Each fragment is alone in its cell on a clean face, where a film that grows is crowded and rough. Energies are electronic, with no zero-point energy unless they say so. The slab is W24Si60, with its lowest 48 atoms held, in a cell of 1.24 nm² by 25 Å, with a dipole correction. Its k-mesh is 2×2 shifted for structures and 3×3 for energies, which are extrapolated from a Gaussian smearing of 0.2 eV. Each energy had a search for lower electronic states. rev-vdW-DF2's also tested for a magnet, and the other methods have spin only where it found one. Wavenumbers are with the slab held still, so by the reduced mass the stretch of a bond to one of its atoms is too low, by up to about half where that atom is much the lighter. Reactants and products are each at their lowest found, and apart, from runs that aren't among those timed here. Free molecules and solids were relaxed in rev-vdW-DF2 too, in cells and meshes of their own, and each method has one cutoff for them and the slab. Atoms count as bonded within 1.22 times the sum of their covalent radii plus 0.1 Å, and hollows of different stacking aren't told apart.", "search": "The learned potential PET-MAD began 18 scans and 40 guesses with the bonds half made, and refined the lowest, which it also tried at 24 other places. Another learned potential climbed from 32 copies of the lowest tops. DFT tried 3 of the lowest paths, and a lower one may exist. Moves between sites and conformers are taken to be faster than the step. One calculator jumped between all these structures, which is the likely cause of any warning on its trajectory's energy.", "known_errors": ["Against 15 barriers of small molecules on Ru, Rh, Ir and NiAl, derived from measurements (three are those of functionals that match molecular beams, one of them RPBE), the mean absolute error was 0.41 eV (46% of the mean size) in rev-vdW-DF2, 0.50 (55%) in r²SCAN+rVV10, 0.35 (39%) in optB88-vdW and 0.16 (18%) in RPBE. On average rev-vdW-DF2 put the 7 from the gas 0.56 eV (77%) too low, the 5 splittings on the surface 0.29 eV (31%) too low and the 3 recombinations 0.28 eV (22%) too high. In rev-vdW-DF2, 29 differences between them of over 0.2 eV (0.87 on average) were 58% off, and 86% had the right sign. So rev-vdW-DF2 missed our pass mark (0.2 eV and 25%, with differences under 50% off and 85% right in sign). RPBE met it. Trends between faces are barely tested. No measured case had a halogen, a precursor or a large ligand, or was on Mo or a silicide.", "In all 26 whole reactions that were checked against tabulated enthalpies (of metal halides, carbonyls and RuO₄), all four methods put the way from the gaseous precursor to the film too far uphill, by a mean 1.6 to 1.9 eV a molecule (47% to 57% of the mean size). Their spread doesn't show this error, and how it's shared among the steps is unknown.", "A random 162 steps were searched again on PET-MAD alone, about three times as hard and from another seed. In rev-vdW-DF2 its top was over 0.1 eV lower (about 14% of a typical barrier) in 24, and that much higher in 11. Only 10 of the lower ones were converged saddles that lead to the products, and those were at most 0.5 eV lower.", "As a test of the program alone, VASP made r²SCAN+rVV10 single points on the same structures for 1099 steps of smaller fragments without spin. Its barriers differed from our DFT code's by a mean 0.004 eV (0.6% of their mean size), and by at most 0.03."], "outcome": "The top is a saddle that was converged on DFT's forces, with a negative curvature along its mode. DFT relaxations from its two sides gave the structures before and after it. Those could stop at 0.05 eV/Å, so either may be a shelf and no true minimum.", "top_above_the_reactants_eV": {"rev-vdW-DF2": 0.77, "r²SCAN+rVV10": 1.05, "optB88-vdW": 0.63, "RPBE": 0.77, "range": "0.42 eV, 52% of their mean size (0.42 eV without RPBE)"}, "top_above_the_free_molecule_eV": {"rev-vdW-DF2": -2.7, "r²SCAN+rVV10": -2.83, "optB88-vdW": -2.77, "RPBE": -1.61, "range": "1.22 eV, 49% of their mean size (0.13 eV without RPBE)", "signs": "agree"}, "reaction_energy_eV": {"rev-vdW-DF2": -0.23, "r²SCAN+rVV10": -0.23, "optB88-vdW": -0.22, "RPBE": -0.34, "range": "0.12 eV, 47% of their mean size (0.01 eV without RPBE)", "signs": "agree"}, "rates": {"about": "By transition-state theory, at kT/h over the highest in free energy of the top and the two sides, with no tunnelling, diffusion or count of equivalent paths. Where two fragments meet, a constant is per site, and is to be multiplied by both coverages. The adsorbate's atoms vibrate harmonically on a rigid slab, with imaginary modes and those under 50 cm⁻¹ raised to that, which understates the entropy of what is loosely bound.", "°C": [200, 300, 400], "forward": {"rev-vdW-DF2_zero_point_change_to_the_top_eV": -0.01, "rev-vdW-DF2_prefactor_over_the_top_at_300_°C_per_s": "5.7e+12", "log10_rate_constant_per_s": {"rev-vdW-DF2": [4.7, 6.2, 7.2], "r²SCAN+rVV10": [1.6, 3.6, 5.0], "optB88-vdW": [6.2, 7.4, 8.2], "RPBE": [4.7, 6.1, 7.1], "range": [4.6, 3.8, 3.2], "range_without_RPBE": [4.6, 3.8, 3.2]}}, "backward": {"rev-vdW-DF2_zero_point_change_to_the_top_eV": 0.0, "rev-vdW-DF2_prefactor_over_the_top_at_300_°C_per_s": "1.8e+12", "log10_rate_constant_per_s": {"rev-vdW-DF2": [1.7, 3.6, 4.9], "r²SCAN+rVV10": [-1.4, 1.0, 2.7], "optB88-vdW": [3.3, 4.9, 6.0], "RPBE": [0.5, 2.5, 4.0], "range": [4.7, 3.9, 3.3], "range_without_RPBE": [4.7, 3.9, 3.3]}}, "from_the_gas": {"about": "Of an ideal gas that is trapped at every collision, and then either leaves or takes this step, on 15 sites a nm².", "collisions_per_site_and_s_at_10_Pa": [5200.0, 4800.0, 4400.0], "log10_chance_per_collision": {"rev-vdW-DF2": [0.0, 0.0, 0.0], "r²SCAN+rVV10": [0.0, 0.0, 0.0], "optB88-vdW": [0.0, 0.0, 0.0], "RPBE": [0.0, 0.0, 0.0], "range": [0.0, 0.0, 0.0], "range_without_RPBE": [0.0, 0.0, 0.0]}}}, "in_rev-vdW-DF2": {"apart": {"WOF2*": "W to 4 Si and 2 W; O to 1 Si and 1 W", "WF2*": "W to 5 Si and 2 W", "O*": "O to 2 Si"}, "along_the_path": {"before": {"eV_against_the_top_on_the_structures_mesh": -0.12, "parting_W1–O4_Å": 2.25, "bonded": "W to 4 Si and 1 W; O to 2 Si"}, "top": {"eV_against_the_top_on_the_structures_mesh": 0.0, "parting_W1–O4_Å": 2.74, "bonded": "W to 4 Si and 1 W; O to 2 Si"}, "after": {"eV_against_the_top_on_the_structures_mesh": -0.35, "parting_W1–O4_Å": 3.41, "bonded": "W to 3 Si and 1 W; O to 2 Si"}}, "at_the_top": {"bonds_to_the_slab_Å": {"W1–Si(s)": [2.44, 2.68, 3.02, 3.1], "W1–W(s)": [2.5], "O4–Si(s)": [1.7, 1.76]}, "own_bonds_Å": {"W1–F2": 1.9, "W1–F3": 1.89}, "bader_charge_e": -1.58, "bader_charges_e": {"W1": 1.25, "F2": -0.63, "F3": -0.63, "O4": -1.58}, "work_function_eV": {"clean": 4.63, "with_it": 5.08}, "d_band_centre_of_the_bonded_atoms_when_clean_eV": -0.31, "largest_move_of_a_slab_atom_Å": 0.54, "wavenumbers_cm-1": "55i 77 98 109 144 171 189 226 476 583 600 602", "structure_Å": "W1 0.00 0.00 1.24; F2 0.66 -1.21 2.55; F3 -1.60 0.55 2.09; O4 2.65 -0.40 0.70; W(s) -0.19 -0.60 -1.18; Si(s) -1.00 1.83 -0.44; Si(s) 2.10 -1.56 -0.41; Si(s) -1.80 -2.19 0.19; Si(s) 1.95 1.18 0.38"}}, "notes": ["No barrier was sought between the gas and its adsorbed state."], "doubts": ["Some of these results are doubtful; see the notes after them."], "notes_on_the_results": {"doubts": ["O* moves distant atoms of the slab by up to 0.49 Å, so its energy may include a change of the face itself."]}, "run_times": ["a search for a fragment's poses with the learned potential PET-MAD (88 atoms): 706 s on 16 vCPUs (AMD EPYC).", "a search for a step's saddles with the learned potential PET-MAD (88 atoms): 1,303 s on 16 vCPUs (AMD EPYC).", "rev-vdW-DF2 search for a saddle and its ends in our DFT code, with the learned potential PET-MAD choosing the steps, 2 runs (88 atoms): 515 to 1,487 s each on 16 vCPUs (AMD EPYC).", "rev-vdW-DF2 relaxation of a slab in our DFT code (84 atoms): 26 s on 16 vCPUs (AMD EPYC).", "rev-vdW-DF2 single point on a slab in our DFT code, with a search for lower electronic states, 3 runs (84 to 88 atoms): 16 to 570 s each on 16 vCPUs (AMD EPYC, Intel Xeon).", "r²SCAN+rVV10 single point on a slab in our DFT code, with a search for lower electronic states, 2 runs (84 to 88 atoms): 82 to 158 s each on 16 vCPUs (AMD EPYC).", "optB88-vdW single point on a slab in our DFT code, with a search for lower electronic states, 2 runs (84 to 88 atoms): 29 to 71 s each on 16 vCPUs (AMD EPYC).", "RPBE single point on a slab in our DFT code, with a search for lower electronic states, 2 runs (84 to 88 atoms): 19 to 47 s each on 16 vCPUs (AMD EPYC).", "searches for saddles and their ends with a learned potential, and not DFT (88 atoms): 18 s on one shared H100.", "rev-vdW-DF2 force constants of an adsorbate by finite differences in our DFT code (88 atoms): 323 s on 16 vCPUs (AMD EPYC)."]}